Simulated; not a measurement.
{"formula": "Ga2GeSe", "space_group": "I-42d", "property": "self-trapping of a carrier as a small polaron", "of": {"carrier": "electron"}, "method": {"name": "r²SCAN supercell at one k-point, searched from several distortions in PBEsol, with the carrier's self-interaction avoided by taking its energy from an orbital of the distorted, neutral cell and its forces from a run with a twentieth of it", "program": "VASP 6.6.1, with our DFT code for the permittivities", "known_error": "In 34 cases in oxides and halides, of which only three were free holes, it agreed with measurement on whether a carrier traps itself."}, "notes": ["A starting distortion around a single atom was calculated for Ga, and for no other element."], "structure": {"cell": {"a": 5.728, "c": 11.579}, "sites": [["Ga", "8d", 0.2283, 0.25, 0.125], ["Ge", "4a", 0, 0, 0], ["Se", "4b", 0, 0, 0.5]], "relaxed_in": "r²SCAN", "starting_structure": "a calculated one from the Alexandria database"}, "values": {"trapping_energy_eV": 0.0}, "ground_state": {"method": "r²SCAN", "program": "our DFT code", "energy_above_hull_meV_per_atom": 0, "magnetic_order": "none"}, "notes_on_the_results": {"notes": ["The supercell has 48 atoms, and its images lie 10.7 Å apart. In that cell, at one mean-value k-point, away from Γ, VASP relaxed two starting distortions with PBEsol, in which none bound the electron, and then the likeliest of them with r²SCAN. In r²SCAN, at that k-point, the undistorted cell's lowest empty orbital is 61% on Ga, 20% on Ge and 18% on Se, counting only what lies within spheres about the atoms, which would miss much of it if it is s-like.", "No self-trapped electron was found. From the likeliest starting structure it spread too far to count as localised in both functionals, even when the forces that it exerts on the atoms were artificially increased. So the trapping energy is given as 0. A large polaron, wider than the cell, isn't ruled out.", "The remaining notes are on the crystal's structure and ground state.", "At its size, the gap in r²SCAN is typically 20 to 40% too narrow, by our tests, and can be under half the real one."]}, "run_times": {"this_property": ["Our DFT code, r²SCAN single point (8 atoms, 75 k-points): 15 s on 4 vCPUs (Intel Xeon).", "Our DFT code, r²SCAN DFPT Γ-point phonons, permittivity and Born charges with their ground state (8 atoms, 147 k-points, further k-points of its own for the field's response): 79 s on 16 vCPUs (AMD EPYC)."]}}